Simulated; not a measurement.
{"formula": "RbPtH2Cl8", "space_group": "P-1", "property": "band gap", "method": {"name": "HSE06, without phonons or spin–orbit coupling, but for the values that name the coupling", "program": "our DFT code", "known_error": "We have no test on such magnets, and in our tests on 44 magnetic insulators of 3d metals HSE06 missed the measured gap by 0.7 eV on average."}, "notes": ["The least direct gap is taken within one spin.", "HSE06's band edges were sought on its k-mesh, at points where the ground state's bands lie at or near their edges, and where its own levels pointed to a narrower gap. So a place that symmetry doesn't fix is usually taken from those bands, and is only rough.", "That is with the moments along c, and is only an estimate, since a magnet's band edges may be other states in the two methods.", "Coordinates of k are in the reciprocal axes of the conventional cell.", "The remaining notes are on the crystal's structure and ground state.", "r²SCAN+rVV10 can choose the wrong magnetic order, or give one to a crystal that really has none."], "caution": "The crystal's structure or ground state is in some doubt; see the notes after the results.", "structure": {"cell": {"a": 5.992, "b": 6.012, "c": 8.8, "alpha": 79.65, "beta": 84.28, "gamma": 65.71}, "sites": [["Rb", "1a", 0, 0, 0], ["Pt", "1b", 0, 0, 0.5], ["H", "2i", 0.1858, 0.3114, 0.1782], ["Cl", "2i", 0.1353, 0.6778, 0.705], ["Cl", "2i", 0.2773, 0.7473, 0.3338], ["Cl", "2i", 0.2762, 0.1478, 0.5584], ["Cl", "2i", 0.3377, 0.3243, 0.0604]], "relaxed_in": "r²SCAN+rVV10", "starting_structure": "a calculated one from the Alexandria database"}, "values": {"band_gap_eV": 1.3, "gap_type": "indirect, but nearly direct", "valence_top_at": "near k = (−0.25, 0.25, 0.5)", "conduction_bottom_at": "zone-boundary point k = (0, 0.5, 0.5)", "least_direct_gap_eV": 1.32, "least_direct_gap_at": "zone-boundary point k = (0, 0.5, 0.5)", "band_gap_with_spin_orbit_eV": 1.21, "sizes_of_the_largest_moments_within_atomic_spheres_μB": {"Cl": 0.34}}, "ground_state": {"method": "r²SCAN+rVV10", "program": "our DFT code", "energy_above_hull_meV_per_atom": 72, "band_gap_eV": 0.45, "band_gap_with_spin_orbit_eV": 0.36, "magnetic_order": "ferromagnetic", "kind_of_order_is_decided_in_this_method": false}, "repeats": [{"of": "relaxation and ground state", "report": ["VASP relaxed RbPtH₂Cl₈ again in r²SCAN+rVV10, from our DFT code's structure but with its own starting spins, with VASP's own PAW files and energies of the elements. Our DFT code's values are in brackets.", "It has space group P-1, with a = 5.992 Å (5.992 Å), b = 6.013 Å (6.012 Å), c = 8.802 Å (8.800 Å), α = 79.62° (79.65°), β = 84.22° (84.28°), γ = 65.70° (65.71°), and no atom shifted by more than 0.004 Å within the cell.", "Formation energy: −0.872 eV per atom (−0.873).", "Volume: 23.68 Å³ per atom (23.67).", "Gap in HSE06: 1.33 eV (1.30).", "Gap in r²SCAN+rVV10: 0.47 eV (0.45).", "Net moment: 1.00 μB per formula unit (1.00).", "Largest site moment: 0.31 μB (0.31).", "Magnetism: undecided, since the lowest states are too close to rank with confidence. One has opposed spins and no net moment, and the results here are for another, which is ferromagnetic, with a net moment of 1.00 μB per formula unit (μ₀M = 0.041 T). The moments within atomic spheres, whose radii are about 0.4 of each atom's shortest bond and so grow with it, are Pt 0.09, Cl2 0.03, Cl3 0.31 μB.", "No state is clearly lower than this one, of those found from 17 collinear starts. On the structure relaxed from parallel spins, rougher runs with fewer k-points give the states these energies in meV per magnetic atom, by the share of Cl3–Cl3 pairs that are opposed: none at 4.19 Å, none at 4.62 Å and all at 8.14 Å, −0.2; all at 4.19 Å, none at 4.62 Å and none at 8.14 Å, −0.1; all at 4.19 Å, none at 4.62 Å and all at 8.14 Å, 0.0; parallel, 0. With each relaxed and with the full k-points, the best other state lies 0.1 meV per magnetic atom lower. That is within these runs' error, and here parallel spins are shown. In the rougher runs, an opposed order at +2.1 meV per magnetic atom has a gap in r²SCAN+rVV10 that is 0.14 eV wider than parallel spins'. The list leaves out further states, from +1.8 up. The atoms that count as magnetic here are 1/4 of the Cl.", "For the gap, VASP ran HSE06 on a coarse k-mesh. Its gap is corrected by the change in our DFT code's from that mesh to the ground state's, which is under 0.01 eV."], "run_times": {"this_calculation": ["The learned potential PET-OMat, finite-difference Hessian to precondition DFT's relaxation, 4 runs: from 13 s (12 atoms) to 17 s (24 atoms) on 4 vCPUs (Intel Xeon), summing to 61 s.", "Our DFT code, HSE06 single point with band energies (12 atoms, 12 k-points, bands at 2 k-points, spin-polarised): 19 s on 16 vCPUs (Intel Xeon)."]}}, {"of": "a hybrid functional", "report": ["VASP repeated HSE06 on the ground state's structure, at the same band edges, and found a gap of 1.32 eV. It ran on a coarse k-mesh. Its gap is corrected by the change in our DFT code's from that mesh to a finer one, which is under 0.01 eV and is included in that figure.", "Moments in HSE06: Cl3 0.34 (0.31 before) μB, with a net moment of 1.00 μB per formula unit."], "run_times": {"this_calculation": ["Our DFT code, HSE06 single point with band energies (12 atoms, 12 k-points, bands at 2 k-points, spin-polarised): 19 s on 16 vCPUs (Intel Xeon)."]}}], "notes_on_the_results": {"notes": ["Both edges belong to the minority spin.", "The gap with spin–orbit coupling is HSE06's, less the 0.09 eV that the coupling takes from the gap in r²SCAN+rVV10 on this structure.", "The coupling changes the ground state's gap by at most a third, and on average narrows its direct gaps by under a third of the least one, so the bands are taken not to be inverted by it.", "The remaining notes are on the crystal's structure and ground state.", "The crystal's strongest bonds, judged by their lengths, formed layers before its relaxation, and now form a three-dimensional network.", "Started from a learned potential's guess instead, DFT relaxes the crystal into another form, with space group P-1 and 22.75 Å³ per atom, which is 15 meV per atom lower, and which the energy above the hull doesn't count.", "The magnetic order is undecided, since the lowest states are too close to rank with confidence."]}, "run_times": {"this_property": ["Our DFT code, HSE06 single point with band energies (12 atoms, 32 k-points, bands at 5 k-points, spin-polarised): 49 s on 16 vCPUs (Intel Xeon)."]}}